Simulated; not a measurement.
{"material": "amorphous Al₀.₇Si₀.₃N₁.₁ on 4H-SiC", "family": "amorphous insulators on GaN and silicon carbide", "design": {"channel": "4H-SiC", "host": "Al", "guest": "Si", "share": 0.3, "nitrogen": 1}, "what": "one cell of amorphous Al₀.₇Si₀.₃N₁.₁", "formula": "Al49N77Si21", "method": "Quenched from the melt with the learned potential PET-MAD, which also gave the vibrations, and relaxed with its cell in r²SCAN (our DFT code). The gap with vibrations is from one snapshot, so its difference from the gap at rest is noisy. A gap is at Γ. It passes over one filled level for every 20 anions, and up to as many empty ones that are spread over fewer than ten atoms. Our DFT code is version 0.2.0, and VASP is version 6.6.1, in our patched build r10. PET-MAD gives forces in two ways, as the gradient of its energy and by a quicker direct prediction, which needn't agree with it. This cell was quenched with the gradient, and the glasses in the method's own check against measurements with the direct forces. The optical permittivity is from r²SCAN in VASP.", "check_against_measurements": {"summary": "Barriers for holes were compared with 18 photoemission values from three groups, mostly of simple oxides on GaN. A change of insulator within one group's values was 0.63 eV off, against 1.03 eV for predicting no change, but among the metal oxides alone it was hardly better than predicting no change. Barriers for electrons failed the same check (1.6 eV off, no better than no change), and oxynitrides, the interface's own dipole and the other properties are unchecked.", "properties": {"barrier for holes": {"bar": "missed, with an error in a change of 0.63 eV, where 0.5 was allowed and predicting no change gives 1.03", "least_change_taken_as_resolved": "0.65 eV"}}, "failed": {"barrier for electrons": "an error in a change of 1.63 eV, against a bar of 0.50 and 1.60 for predicting no change"}}, "known_limit": "Against 12 measured cases on GaN and SiC, ten of this method's conduction edges were within about 0.8 eV, as often high as low. MgO's was about 3 eV too low, and that of an oxide of Al and Ti 1.5 eV too high. So a change in the barrier for electrons between insulators was no better than predicting none.", "caveats": ["By our own rule, a cell is partly crystallised if its cations' strongest Bragg peak is over half a perfect crystal's. Glassy ones have 0.15 to 0.4 of it, and some lie between.", "The hybrid's gaps of these glasses can miss those of real films by about 2 eV either way. Silica's is 9.9 eV against a measured 8.9 (Afanas'ev and Stesmans, 2000), and MgO's barriers on GaN are 2.3 eV for holes and 0.1 for electrons, against a measured 1.2 and 2.8 (Supardan and colleagues, 2019)."], "quench_ps": 13.8, "partly_crystallised": false, "density_g_cm3": 2.956, "optical_permittivity_zz": 4.175, "gap_ev": {"r2scan": 2.954, "hse06": 3.749, "dielectric_dependent_pbe0": 4.401, "dielectric_dependent_pbe0_with_vibrations": 4.213}, "cations": {"Al": {"anions_around": 4.041, "median_bond_angstrom": 1.898}, "Si": {"anions_around": 4.0, "median_bond_angstrom": 1.747}}, "largest_force_left_ev_angstrom": 0.025, "structure_from_learned_potential": {"lattice_angstrom": [[11.898, 0.0, 0.0], [0.0, 11.898, 0.0], [0.0, 0.0, 11.898]], "sites_fractional": [["N", 0.1399, 0.2465, 0.2002], ["N", 0.8618, 0.9416, 0.2855], ["Al", 0.5814, 0.4272, 0.9844], ["N", 0.0242, 0.8438, 0.6738], ["Al", 0.8996, 0.8789, 0.5883], ["N", 0.3267, 0.7846, 0.0489], ["Al", 0.0025, 0.2748, 0.3123], ["Al", 0.1788, 0.516, 0.7934], ["Al", 0.4526, 0.2728, 0.0363], ["N", 0.3279, 0.3978, 0.2944], ["Al", 0.1211, 0.8718, 0.296], ["N", 0.946, 0.2912, 0.8631], ["Al", 0.1589, 0.5933, 0.547], ["N", 0.768, 0.86, 0.6747], ["Al", 0.8574, 0.0142, 0.9848], ["Al", 0.3239, 0.9924, 0.252], ["N", 0.8264, 0.8648, 0.0513], ["N", 0.536, 0.8822, 0.6727], ["N", 0.121, 0.2345, 0.4286], ["Si", 0.0096, 0.3864, 0.768], ["N", 0.2869, 0.6233, 0.4588], ["Al", 0.8456, 0.4624, 0.1068], ["Si", 0.6553, 0.9064, 0.5938], ["N", 0.5652, 0.9177, 0.0858], ["Al", 0.1938, 0.8853, 0.0448], ["Al", 0.5727, 0.3337, 0.7708], ["N", 0.5436, 0.542, 0.889], ["Al", 0.8523, 0.6523, 0.2277], ["Al", 0.0066, 0.4449, 0.4964], ["N", 0.5596, 0.2877, 0.9167], ["Al", 0.531, 0.9119, 0.8233], ["N", 0.5411, 0.5248, 0.2776], ["Al", 0.7706, 0.257, 0.0626], ["N", 0.6953, 0.1152, 0.1965], ["N", 0.7236, 0.6713, 0.8516], ["N", 0.6874, 0.3577, 0.329], ["Al", 0.0499, 0.6933, 0.1391], ["Al", 0.5363, 0.0812, 0.6822], ["Al", 0.2815, 0.1022, 0.6267], ["N", 0.352, 0.5882, 0.1402], ["Si", 0.8318, 0.0753, 0.2216], ["N", 0.1407, 0.9265, 0.9011], ["Si", 0.8094, 0.321, 0.6471], ["N", 0.8487, 0.635, 0.6823], ["N", 0.4931, 0.3965, 0.1132], ["N", 0.7131, 0.4013, 0.7254], ["N", 0.948, 0.0421, 0.8569], ["N", 0.5006, 0.7543, 0.2616], ["Al", 0.2789, 0.7693, 0.4171], ["N", 0.1753, 0.0291, 0.5436], ["Si", 0.5999, 0.6694, 0.9313], ["N", 0.5688, 0.1826, 0.4136], ["Al", 0.8411, 0.6272, 0.5292], ["Si", 0.4498, 0.8585, 0.0055], ["N", 0.5435, 0.242, 0.6467], ["Al", 0.9448, 0.0404, 0.39], ["Al", 0.2719, 0.9576, 0.8202], ["Si", 0.0044, 0.7164, 0.4221], ["N", 0.0035, 0.6008, 0.5085], ["N", 0.4189, 0.6312, 0.695], ["Al", 0.6093, 0.6559, 0.2255], ["Al", 0.4454, 0.0947, 0.4142], ["N", 0.6485, 0.8678, 0.4569], ["N", 0.3082, 0.2431, 0.9973], ["N", 0.2356, 0.1114, 0.7841], ["N", 0.7856, 0.5192, 0.2348], ["Al", 0.7719, 0.8376, 0.3718], ["N", 0.4172, 0.0388, 0.5744], ["N", 0.9346, 0.0489, 0.118], ["Si", 0.8702, 0.1676, 0.8393], ["Al", 0.3057, 0.473, 0.4259], ["N", 0.244, 0.0204, 0.1166], ["Al", 0.1055, 0.0847, 0.8816], ["N", 0.5184, 0.7825, 0.9048], ["N", 0.7369, 0.7513, 0.2503], ["N", 0.7413, 0.5274, 0.4649], ["Al", 0.605, 0.1404, 0.9366], ["N", 0.0617, 0.8524, 0.1431], ["N", 0.8261, 0.1879, 0.7098], ["Al", 0.3501, 0.086, 0.0167], ["Si", 0.2864, 0.6371, 0.0209], ["Si", 0.4158, 0.4762, 0.2068], ["Al", 0.0076, 0.892, 0.8206], ["Al", 0.0046, 0.6668, 0.738], ["N", 0.6572, 0.674, 0.0627], ["N", 0.9079, 0.3156, 0.1033], ["Al", 0.1005, 0.0974, 0.1534], ["N", 0.4139, 0.3964, 0.7594], ["N", 0.4972, 0.1283, 0.0728], ["N", 0.9342, 0.3974, 0.373], ["N", 0.273, 0.841, 0.2796], ["Al", 0.834, 0.7116, 0.976], ["Si", 0.0007, 0.2954, 0.9981], ["N", 0.3009, 0.1187, 0.3526], ["N", 0.9941, 0.6887, 0.2823], ["N", 0.388, 0.9622, 0.9221], ["Si", 0.927, 0.906, 0.1546], ["N", 0.7116, 0.4005, 0.0582], ["N", 0.7708, 0.1446, 0.9524], ["N", 0.6684, 0.0574, 0.5937], ["N", 0.1215, 0.8033, 0.4485], ["Al", 0.5936, 0.4688, 0.4171], ["Si", 0.8044, 0.1111, 0.5916], ["Al", 0.4275, 0.3485, 0.6083], ["N", 0.4584, 0.4673, 0.5053], ["Al", 0.0497, 0.5368, 0.9847], ["N", 0.4814, 0.9979, 0.2897], ["Si", 0.6244, 0.195, 0.5391], ["Al", 0.5185, 0.8535, 0.3726], ["Al", 0.2456, 0.2674, 0.3112], ["N", 0.4119, 0.8066, 0.4895], ["N", 0.1615, 0.6391, 0.6955], ["Al", 0.2808, 0.276, 0.776], ["Al", 0.4204, 0.6264, 0.5437], ["Al", 0.7101, 0.2107, 0.3454], ["Si", 0.1845, 0.2802, 0.0593], ["N", 0.1533, 0.3635, 0.7465], ["N", 0.8781, 0.1674, 0.3202], ["N", 0.8952, 0.0225, 0.5315], ["Al", 0.6369, 0.4255, 0.1983], ["Al", 0.748, 0.5442, 0.758], ["Si", 0.8043, 0.7524, 0.7589], ["Si", 0.4252, 0.5363, 0.8033], ["N", 0.579, 0.0529, 0.8221], ["N", 0.2905, 0.8626, 0.6908], ["Si", 0.8017, 0.4465, 0.3582], ["N", 0.303, 0.5875, 0.8789], ["Si", 0.4115, 0.8931, 0.6034], ["N", 0.0895, 0.1767, 0.0048], ["Al", 0.6828, 0.8201, 0.1168], ["N", 0.9188, 0.6067, 0.0661], ["N", 0.1069, 0.3943, 0.0119], ["Al", 0.294, 0.7071, 0.7411], ["N", 0.3045, 0.2536, 0.6112], ["Al", 0.1685, 0.308, 0.5696], ["N", 0.0199, 0.5235, 0.8302], ["Al", 0.3673, 0.7367, 0.1984], ["N", 0.1682, 0.4439, 0.5075], ["Al", 0.1444, 0.8869, 0.5891], ["N", 0.8781, 0.7741, 0.469], ["N", 0.7615, 0.243, 0.5256], ["N", 0.9204, 0.7657, 0.8516], ["Si", 0.5599, 0.0392, 0.169], ["N", 0.9434, 0.3821, 0.6364], ["N", 0.0873, 0.0251, 0.319], ["N", 0.1452, 0.6456, 0.0336], ["Si", 0.17, 0.0958, 0.4193]]}, "structure_after_r2scan": {"lattice_angstrom": [[11.736, -0.06, 0.084], [-0.06, 11.921, -0.037], [0.084, -0.037, 12.009]], "sites_fractional": [["N", 0.1363, 0.2457, 0.2042], ["N", 0.858, 0.9416, 0.2832], ["Al", 0.5811, 0.4284, 0.984], ["N", 0.0239, 0.8437, 0.6735], ["Al", 0.9001, 0.8783, 0.5877], ["N", 0.3276, 0.7851, 0.0491], ["Al", 0.0039, 0.2726, 0.3164], ["Al", 0.1785, 0.5181, 0.7909], ["Al", 0.4545, 0.2725, 0.0406], ["N", 0.3256, 0.3978, 0.2946], ["Al", 0.1176, 0.8691, 0.2969], ["N", 0.9477, 0.2903, 0.8637], ["Al", 0.1581, 0.5933, 0.5464], ["N", 0.767, 0.8588, 0.6758], ["Al", 0.857, 0.0145, 0.9854], ["Al", 0.3229, 0.9909, 0.252], ["N", 0.8265, 0.865, 0.0493], ["N", 0.5343, 0.8831, 0.6725], ["N", 0.1201, 0.2325, 0.4307], ["Si", 0.0099, 0.3865, 0.7691], ["N", 0.2872, 0.623, 0.4576], ["Al", 0.8478, 0.4617, 0.1063], ["Si", 0.6556, 0.9064, 0.5936], ["N", 0.5651, 0.9169, 0.087], ["Al", 0.1934, 0.8852, 0.0439], ["Al", 0.5712, 0.3323, 0.7717], ["N", 0.541, 0.5421, 0.8895], ["Al", 0.8516, 0.6516, 0.2264], ["Al", 0.005, 0.4441, 0.498], ["N", 0.5577, 0.2881, 0.917], ["Al", 0.5306, 0.9138, 0.8219], ["N", 0.5399, 0.5252, 0.2777], ["Al", 0.7681, 0.2581, 0.0613], ["N", 0.6951, 0.1162, 0.1947], ["N", 0.7262, 0.6692, 0.8548], ["N", 0.6854, 0.3581, 0.3281], ["Al", 0.0501, 0.694, 0.1386], ["Al", 0.5368, 0.0821, 0.6815], ["Al", 0.2815, 0.1026, 0.6261], ["N", 0.3524, 0.5883, 0.1383], ["Si", 0.8316, 0.0752, 0.2213], ["N", 0.1417, 0.9284, 0.9018], ["Si", 0.8104, 0.3197, 0.6502], ["N", 0.8495, 0.6359, 0.6818], ["N", 0.4936, 0.3978, 0.114], ["N", 0.714, 0.4, 0.729], ["N", 0.949, 0.0425, 0.8574], ["N", 0.4957, 0.7544, 0.2656], ["Al", 0.2797, 0.768, 0.4144], ["N", 0.1756, 0.0285, 0.5436], ["Si", 0.5991, 0.6694, 0.9323], ["N", 0.5708, 0.1807, 0.4154], ["Al", 0.8401, 0.6267, 0.5297], ["Si", 0.4515, 0.8597, 0.0045], ["N", 0.5444, 0.2423, 0.6459], ["Al", 0.9405, 0.0387, 0.3887], ["Al", 0.2743, 0.9605, 0.8206], ["Si", 0.0047, 0.7155, 0.4219], ["N", 0.0029, 0.5999, 0.5053], ["N", 0.4201, 0.6303, 0.6925], ["Al", 0.6032, 0.6576, 0.225], ["Al", 0.4453, 0.0936, 0.4147], ["N", 0.6483, 0.868, 0.4574], ["N", 0.3092, 0.2406, 0.01], ["N", 0.2384, 0.1148, 0.7843], ["N", 0.7904, 0.5161, 0.2355], ["Al", 0.7714, 0.8347, 0.3711], ["N", 0.4183, 0.0394, 0.5741], ["N", 0.935, 0.0478, 0.1179], ["Si", 0.8707, 0.1665, 0.8395], ["Al", 0.3059, 0.4724, 0.4262], ["N", 0.2437, 0.0186, 0.1184], ["Al", 0.1069, 0.0869, 0.884], ["N", 0.5221, 0.785, 0.9037], ["N", 0.7352, 0.75, 0.2489], ["N", 0.7407, 0.5271, 0.4637], ["Al", 0.604, 0.141, 0.9345], ["N", 0.0608, 0.852, 0.1425], ["N", 0.8295, 0.1863, 0.7109], ["Al", 0.3504, 0.0858, 0.0203], ["Si", 0.2881, 0.6378, 0.0198], ["Si", 0.4145, 0.4767, 0.2067], ["Al", 0.009, 0.8941, 0.819], ["Al", 0.0052, 0.669, 0.7387], ["N", 0.6503, 0.6732, 0.0645], ["N", 0.9066, 0.3147, 0.1026], ["Al", 0.0997, 0.0966, 0.1545], ["N", 0.414, 0.3958, 0.7574], ["N", 0.4999, 0.1279, 0.0722], ["N", 0.9355, 0.3954, 0.3747], ["N", 0.271, 0.8401, 0.2787], ["Al", 0.837, 0.712, 0.9747], ["Si", 0.0005, 0.2954, 0.9975], ["N", 0.3004, 0.1175, 0.3524], ["N", 0.9951, 0.6916, 0.2822], ["N", 0.3903, 0.9631, 0.9228], ["Si", 0.9254, 0.9052, 0.153], ["N", 0.7123, 0.4029, 0.0564], ["N", 0.7704, 0.1442, 0.953], ["N", 0.6695, 0.0573, 0.5925], ["N", 0.1218, 0.8031, 0.4489], ["Al", 0.5928, 0.4688, 0.4148], ["Si", 0.807, 0.1118, 0.5921], ["Al", 0.4302, 0.3487, 0.6053], ["N", 0.4572, 0.4674, 0.5041], ["Al", 0.0512, 0.5362, 0.9848], ["N", 0.4821, 0.998, 0.2893], ["Si", 0.6274, 0.1943, 0.5388], ["Al", 0.5175, 0.8546, 0.3733], ["Al", 0.2448, 0.2657, 0.3125], ["N", 0.4098, 0.8094, 0.4897], ["N", 0.1607, 0.6395, 0.694], ["Al", 0.2819, 0.2788, 0.7669], ["Al", 0.4203, 0.626, 0.5424], ["Al", 0.7072, 0.2107, 0.3393], ["Si", 0.1833, 0.2808, 0.0647], ["N", 0.1543, 0.3662, 0.7436], ["N", 0.8759, 0.1661, 0.321], ["N", 0.8968, 0.0214, 0.5311], ["Al", 0.6384, 0.4282, 0.1976], ["Al", 0.7534, 0.5417, 0.7615], ["Si", 0.8045, 0.7523, 0.7596], ["Si", 0.4255, 0.5366, 0.8012], ["N", 0.5808, 0.0547, 0.8191], ["N", 0.2899, 0.8637, 0.6921], ["Si", 0.8028, 0.4452, 0.358], ["N", 0.3022, 0.5894, 0.8762], ["Si", 0.4105, 0.8947, 0.603], ["N", 0.0892, 0.1775, 0.0071], ["Al", 0.6823, 0.8185, 0.1163], ["N", 0.9189, 0.6085, 0.0663], ["N", 0.1083, 0.3946, 0.0142], ["Al", 0.2951, 0.7084, 0.7399], ["N", 0.3045, 0.2535, 0.607], ["Al", 0.1678, 0.3086, 0.5681], ["N", 0.0188, 0.5234, 0.8322], ["Al", 0.3651, 0.7373, 0.197], ["N", 0.1671, 0.4439, 0.5078], ["Al", 0.1461, 0.8862, 0.5887], ["N", 0.8769, 0.7733, 0.4688], ["N", 0.7656, 0.2436, 0.5296], ["N", 0.9222, 0.7669, 0.8507], ["Si", 0.5602, 0.0391, 0.1678], ["N", 0.9444, 0.3832, 0.6388], ["N", 0.0852, 0.0224, 0.3213], ["N", 0.1459, 0.6464, 0.0333], ["Si", 0.1682, 0.0939, 0.4208]]}, "run_times": ["r²SCAN and HSE06 on the channel's crystal in our DFT code (8 atoms): 8 s on 16 vCPUs (Intel Xeon).", "melt and quench of the insulator on the channel with PET-MAD, 10 runs (302 atoms): 740 to 1,794 s each on 16 vCPUs (AMD EPYC, Intel Xeon).", "r²SCAN relaxation of the stack in our DFT code, 10 runs (398 atoms): 158 to 605 s each on 16 vCPUs (AMD EPYC, Intel Xeon).", "melt, quench and vibrations of the glass with PET-MAD, on its energy's gradient, 6 runs (147 atoms): 5,078 to 6,105 s each on 4 vCPUs (AMD EPYC).", "r²SCAN relaxation of the glass in our DFT code, 6 runs (147 atoms): 90 to 313 s each on 16 vCPUs (AMD EPYC, Intel Xeon).", "levels of the glass in our DFT code, once with HSE06 and twice with dielectric-dependent PBE0, 6 runs (147 atoms): 158 to 411 s each on 16 vCPUs (AMD EPYC, Intel Xeon)."]}